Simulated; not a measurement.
{"formula": "CeRhSi2", "space_group": "Cmcm", "property": "magnetic ordering temperature, exchange couplings and magnons", "method": {"name": "r²SCAN linear response, with a classical Monte Carlo", "program": "The DFT code and UppASD 6.0.2"}, "notes": ["The spins are turned slightly, with all the electrons free to relax, and the energy is mapped on E = −Σ J e·e over pairs of unit vectors, so a positive J favours parallel spins.", "The response is on a k-mesh of 384 points, with 172 empty bands and a smearing of 0.1 eV.", "The Curie–Weiss temperature is much rougher than an ordering temperature, and can have the wrong sign where couplings compete.", "The remaining notes are on the crystal's structure and ground state.", "r²SCAN leaves the 4f electron of trivalent Ce at the Fermi level, which can make an insulator a metal. A partly filled 4f shell has several states in r²SCAN, and a calculation can end in one that is up to 0.1 eV per atom above the lowest.", "r²SCAN can give a metal moments that are too large, or that the real one lacks, and can choose the wrong order."], "caution": "Some of these results are doubtful; see the notes after them.", "values": {"neel_temperature_K": null}, "structure": {"cell": {"a": 4.236, "b": 16.81, "c": 4.162}, "sites": [["Ce", "4c", 0, 0.1061, 0.25], ["Rh", "4c", 0, 0.3209, 0.25], ["Si", "4c", 0, 0.4615, 0.25], ["Si", "4c", 0, 0.7506, 0.25]], "relaxed_in": "r²SCAN", "starting_structure": "a calculated one from the Materials Project"}, "measured": ["Measurements find no magnetic order, down to 1.72 K, by magnetic susceptibility, on a polycrystal (Kaczorowski et al., arXiv:1004.4731, 2010)."], "ground_state": {"method": "r²SCAN", "program": "dft", "energy_above_hull_meV_per_atom": 14, "magnetic_order": "antiferromagnetic"}, "notes_on_the_results": {"notes": ["Because of the f moments of Ce, none of the figures below is given as a value.", "In this calculation it is a metal. Its spins are Ce 0.79 μB, with what they induce around them. Spin–orbit coupling is left out, and the functional describes the f moments of Ce badly, so what follows may be far from the truth.", "The chief couplings in meV, each with the first atom's number of such neighbours and how their spins lie: Ce–Ce −2.06 (1 at 4.13 Å, opposed), −1.19 (1 at 4.13 Å, parallel), −0.89 (2 at 4.16 Å, opposed), +0.25 (2 at 4.24 Å, parallel), −0.62 (2 at 5.67 Å, opposed), −0.08 (2 at 5.67 Å, parallel), −0.20 (4 at 5.94 Å, opposed), +1.80 (1 at 7.19 Å, parallel), −0.18 (1 at 7.19 Å, opposed). They are chosen by strength, number and nearness, and the strongest left out is Ce–Ce −0.35 (4 at 8.67 Å, parallel).", "All of one atom's couplings add up to: Ce +6.30 meV. In such a sum each counts as positive where it favours this order. The model fades them out between 7 and 14 Å, and each sum is of the faded ones, though the chief couplings are given whole. Pairs that the crystal's symmetry relates have different couplings in this order, which no Heisenberg model on a rigid lattice would give. One cause may be that the order strains the cell, so that the pairs' lengths differ from those listed by up to 0.02 Å. The couplings are therefore averaged, and then add up to: Ce +2.13 meV. In the model, parallel spins lie 3.7 meV per spin above this order, with the structure held.", "Cooled in UppASD, the model ends in a spiral or canted state, 2.0 meV per spin below this order. That gain is 65.4% of the cooled state's energy. In that state the Ce–Ce pairs at 4.13 Å that are parallel in this order have a mean cosine of −0.38, and the Ce–Ce pairs at 8.67 Å that are parallel in this order have a mean cosine of −1.00. That is for the averaged couplings. With those that were calculated, a small turn lowers this order's energy.", "In a classical Monte Carlo (UppASD) the cooled state orders at 15 K, against 24 K in mean field. That state isn't the collinear order that was calculated. Couplings from small turns may not hold so far from the calculated order, so they suggest only that turning some spins would lower it. Moments this small change their size as they turn, which the model leaves out, so the temperatures may be wrong by a factor of two or more. The Curie–Weiss temperature is −20 K.", "The remaining notes are on the crystal's structure and ground state.", "Learned potentials relaxed some other structures of this formula and put them higher, and DFT didn't calculate them, so one may still be lower.", "In its magnetic order, a distortion strains the crystal by up to 0.2%, which is averaged out in the structure that is given."]}, "run_times": {"this_property": ["r²SCAN single point (16 atoms, 60 k-points, spin-polarised, light settings): 23 s on 16 vCPUs (AMD EPYC).", "r²SCAN single point with exchange couplings (16 atoms, 384 k-points, spin-polarised): 28 min on 32 vCPUs (AMD EPYC).", "UppASD, classical Heisenberg Monte Carlo temperature scan with the model's ground state (4 spins and 320 couplings per cell, supercells of some thousands of spins): 40 s on 16 vCPUs (AMD EPYC).", "Together these used 15 vCPU-hours."]}}